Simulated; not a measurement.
{"formula": "Co3CuGa4", "space_group": "P4/mmm", "property": "Bader charges", "method": {"name": "r²SCAN, with Bader's analysis of the density", "program": "our DFT code", "known_error": "In our tests on over 100 crystals, our DFT code's and VASP's mean charges of an element differed by 0.01 e in the median, and by about 0.3 e at most, in perchlorates, where our DFT code's match a calculation with all the electrons."}, "notes": ["Sites are numbered by element in the order of the structure's list, and are given only where an element's atoms differ by 0.05 e or more.", "A Bader charge is not an oxidation state: in a salt it's usually smaller, and in an alloy it also counts how the atoms share the space.", "Our own script averages the atoms' charges, and gives any maximum of the density on a bond between two like atoms of a non-metal or metalloid to those atoms.", "Electrons between the atoms, as in an electride, count as an atom's unless the density has a maximum there.", "The remaining notes are on the crystal's structure and ground state.", "r²SCAN puts the magnetic metals Cr, Fe and Co too low in energy beside many of their compounds, so one that has been made can seem unstable, most of all where that element is among its competing phases.", "r²SCAN can give a metal moments that are too large, or that the real one lacks, and can choose the wrong order."], "values": {"mean_charges_e": {"Co": -0.33, "Cu": -0.18, "Ga": 0.29}, "charges_of_unlike_sites_e": {"Ga1": 0.32, "Ga2": 0.25}, "mean_basin_volumes_Å3": {"Co": 12.0, "Cu": 12.6, "Ga": 11.9}}, "structure": {"cell": {"a": 2.874, "c": 11.645}, "sites": [["Co", "1a", 0, 0, 0], ["Co", "2g", 0, 0, 0.2437], ["Cu", "1b", 0, 0, 0.5], ["Ga", "2h", 0.5, 0.5, 0.1217], ["Ga", "2h", 0.5, 0.5, 0.3632]], "relaxed_in": "r²SCAN", "starting_structure": "a calculated one from the Alexandria database"}, "ground_state": {"method": "r²SCAN", "program": "our DFT code", "energy_above_hull_meV_per_atom": 43, "magnetic_order": "antiferromagnetic"}, "run_times": {"this_property": ["Our DFT code, r²SCAN single point with Bader charges (16 atoms, 576 k-points, spin-polarised): 78 s on 16 vCPUs (AMD EPYC)."]}}